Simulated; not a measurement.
{"material": "Pd₃Sn on ZnO(10-10)", "family": "contacts to zinc oxide and gallium oxide", "design": {"semiconductor": "ZnO", "face": "(10-10)", "contact": "Pd3Sn"}, "name": "Pd₃Sn on ZnO(10-10)", "semiconductor": "ZnO", "semiconductor_face": "(10-10)", "contact": "Pd3Sn", "contact_structure": "relaxed from COD 9004160", "contact_space_group": "Pm-3m", "spin": "none, so any magnetic order is left out", "terminating_element": null, "segregated_element": null, "method": "Periodic cells of alternating semiconductor and contact, each with two interfaces and its own orientation of the contact, which takes the strain. The learned potential PET-MAD chose each cell's endings and arrangement. Our DFT code then relaxed all but the semiconductor's middle in r²SCAN (PAW, 480 eV). A barrier joins r²SCAN's Fermi level to the bulk's HSE06 band edges through the electrostatic potential in that middle, with spin–orbit coupling in the valence edge. It and the interface energy are means of the cell's two interfaces. The interface energy is against the bulk semiconductor and the strained contact, whose strain energy is the learned potential's, at the chemical potentials given, which are in the middle of any range that is left free, and against the pure element for any added atoms. That with no reservoir has each cell at the potentials that favour it least, of those that the two crystals allow. A relaxation has settled once its forces are under 0.12 eV/Å and the next step promises under 0.03 eV, or once they are under 0.35 eV/Å and two steps have gained under 0.03 eV.", "check_against_measurements": {"summary": "This method failed its comparison with measurements on such contacts. Against published electron barriers of 28 contacts on ZnO and β-Ga₂O₃, it was 0.57 eV off (root mean square), and 0.28 eV too low on average. The difference between two contacts was 0.75 eV off, which is worse than the 0.25 eV of predicting none, as it makes barriers vary with the metal far more than measured ones do. Compounds and interface energies are unchecked. That comparison came before the search was made to favour stoichiometric faces, and a rerun of most of its cases was still worse than predicting none. The calculated gaps of ZnO and β-Ga₂O₃ are only 2.50 and 4.19 eV, against a measured 3.35 (as quoted in Allen's thesis, University of Canterbury, 2008) and 4.88 (as quoted by Mock et al., Physical Review B 96, 245205, 2017), so hole barriers are probably too low. So these values are this method's, and aren't known to be a real contact's.", "properties": {}}, "notes": ["with one cell, the barrier is that of the arrangement found, and another search could give a different one", "every interface is clean and at 0 K; the search lets the outer 3 to 4 Å of each crystal mix, which for a reactive metal can take up most or all of the contact, as that may be only 11 Å thick", "the search is short and can miss the lowest arrangement, and the barriers have no image lowering or band bending", "the k-mesh is shifted to leave out the zone's centre, so states at a band's very edge aren't sampled; a negative barrier means that the Fermi level lies in the band, and its size is rough", "VASP supplied the band edges' small steps from the k-mesh to the true extrema, and the spin–orbit shift", "in choosing the cells, any more or less O than a stoichiometric face has was priced at whichever end of the semiconductor's range of chemical potentials favours it least"], "caution": "Some of these results are doubtful; see the notes after them.", "electron_barrier_eV": 0.03, "hole_barrier_eV": 2.47, "hse06_band_gap_eV": 2.5, "interface_energy_J_per_m2": 1.42, "interface_energy_with_no_reservoir_J_per_m2": 1.68, "values_are": "means over the cells", "cells_without_a_result": 0, "barrier_standard_error_eV": 0.27, "barrier_standard_error_is": "from the 0.27 eV by which such a contact's cells usually scatter", "chemical_potentials_against_the_elements_eV": {"Zn": -1.64, "O": -1.64, "Pd": -0.36, "Sn": -1.08}, "cells": [{"contact_face": "(110)", "contact_strains_percent": [6.6, -6.6], "area_angstrom2": 67.7, "formula": "O64Pd39Sn15Zn64", "electron_barrier_eV": 0.03, "hole_barrier_eV": 2.47, "interface_energy_J_per_m2": 1.42, "k_mesh": [4, 4, 1], "largest_force_eV_per_angstrom": 0.091, "relaxation_settled": true, "thickest_mixed_layer_angstrom": 0.0, "contact_atoms": 54, "contact_atoms_over_3.6_angstrom_from_the_semiconductors": 38, "structure_from_the_learned_potential": {"lattice_angstrom": [[6.478, 0.0, 0.0], [0.0, 10.451, 0.0], [-3.21, -2.617, 36.012]], "species": ["Pd", "Pd", "Sn", "Sn", "Sn", "Pd", "Pd", "Pd", "Pd", "Pd", "Pd", "Pd", "Sn", "Pd", "Sn", "Pd", "Sn", "Pd", "Zn", "Zn", "O", "O", "O", "O", "Zn", "Zn", "O", "Zn", "Zn", "O", "O", "O", "Zn", "Zn", "Zn", "O", "O", "Zn", "Zn", "O", "O", "Zn", "O", "O", "O", "O", "Zn", "Zn", "Zn", "Zn", "Zn", "O", "Zn", "O", "Zn", "O", "Zn", "O", "Zn", "O", "Zn", "O", "Zn", "O", "Zn", "O", "Zn", "O", "Zn", "O", "Zn", "O", "Zn", "O", "Zn", "O", "Zn", "O", "Zn", "O", "Zn", "O", "Zn", "O", "Zn", "O", "Zn", "O", "Zn", "O", "Zn", "O", "Zn", "O", "Zn", "O", "Zn", "O", "Zn", "O", "Zn", "O", "Zn", "O", "Zn", "O", "Zn", "O", "Zn", "O", "Zn", "O", "Zn", "O", "Zn", "Zn", "Zn", "Zn", "O", "O", "O", "O", "Zn", "O", "O", "Zn", "Zn", "O", "O", "Zn", "Zn", "Zn", "O", "O", "Zn", "O", "Zn", "O", "Zn", "Zn", "O", "O", "O", "O", "Zn", "Zn", "Pd", "Sn", "Pd", "Sn", "Pd", "Sn", "Pd", "Pd", "Pd", "Pd", "Pd", "Pd", "Sn", "Sn", "Pd", "Pd", "Sn", "Pd", "Pd", "Pd", "Pd", "Pd", "Pd", "Pd", "Pd", "Pd", "Pd", "Sn", "Sn", "Sn", "Pd", "Pd", "Pd", "Pd", "Pd", "Pd"], "cartesian_positions_angstrom": [[3.117, 0.461, -15.208], [5.25, 7.392, -15.183], [5.29, 2.204, -15.145], [0.949, 9.136, -15.144], [3.122, 5.669, -15.1], [0.952, 3.97, -15.122], [3.213, 3.093, -13.741], [3.13, 8.318, -13.745], [0.939, 1.378, -13.7], [5.318, 10.044, -13.694], [0.903, 6.642, -13.654], [5.395, 4.806, -13.374], [3.103, 0.465, -12.526], [3.06, 5.733, -12.34], [1.102, 3.708, -12.307], [0.991, 9.179, -12.282], [5.193, 7.559, -12.28], [5.258, 2.071, -12.137], [4.846, 5.124, -10.487], [4.956, 10.48, -10.376], [4.906, 8.47, -10.315], [4.834, 3.193, -10.247], [1.552, 3.32, -10.223], [1.61, 8.443, -10.169], [1.664, 5.363, -10.098], [1.627, 10.377, -10.035], [6.413, 5.827, -9.393], [3.21, 2.601, -9.38], [3.275, 7.843, -9.373], [3.3, 0.614, -9.334], [3.34, 5.86, -9.318], [6.474, 0.628, -9.28], [6.426, 2.607, -9.296], [0.005, 7.807, -9.282], [6.454, 5.215, -7.477], [3.221, 3.224, -7.499], [3.255, 8.462, -7.492], [3.263, 10.44, -7.442], [3.261, 5.197, -7.442], [6.468, 3.242, -7.448], [6.47, 8.456, -7.443], [6.466, 10.431, -7.398], [1.615, 5.847, -6.574], [1.631, 0.623, -6.542], [4.862, 5.85, -6.528], [4.857, 0.638, -6.516], [4.836, 2.617, -6.532], [1.639, 7.832, -6.54], [1.616, 2.608, -6.528], [4.846, 7.827, -6.516], [4.857, 0.003, -4.643], [4.857, 8.477, -4.668], [4.86, 5.225, -4.648], [4.856, 3.249, -4.674], [1.621, 0.001, -4.656], [1.621, 8.471, -4.682], [1.618, 5.237, -4.675], [1.62, 3.254, -4.675], [3.239, 7.846, -3.74], [3.239, 5.866, -3.74], [3.239, 2.62, -3.74], [3.239, 0.64, -3.74], [6.478, 7.846, -3.74], [6.478, 5.866, -3.74], [6.478, 2.62, -3.74], [6.478, 0.64, -3.74], [6.478, 0.008, -1.87], [6.478, 8.479, -1.87], [6.478, 5.233, -1.87], [6.478, 3.253, -1.87], [3.239, 0.008, -1.87], [3.239, 8.479, -1.87], [3.239, 5.233, -1.87], [3.239, 3.253, -1.87], [4.858, 7.846, -0.935], [4.858, 5.866, -0.935], [4.858, 2.62, -0.935], [4.858, 0.64, -0.935], [1.619, 7.846, -0.935], [1.619, 5.866, -0.935], [1.619, 2.62, -0.935], [1.619, 0.64, -0.935], [1.619, 0.008, 0.935], [1.619, 8.479, 0.935], [1.619, 5.233, 0.935], [1.619, 3.253, 0.935], [4.858, 0.008, 0.935], [4.858, 8.479, 0.935], [4.858, 5.233, 0.935], [4.858, 3.253, 0.935], [6.478, 7.846, 1.87], [6.478, 5.866, 1.87], [6.478, 2.62, 1.87], [6.478, 0.64, 1.87], [3.239, 7.846, 1.87], [3.239, 5.866, 1.87], [3.239, 2.62, 1.87], [3.239, 0.64, 1.87], [3.239, 0.008, 3.74], [3.239, 8.479, 3.74], [3.239, 5.233, 3.74], [3.239, 3.253, 3.74], [6.478, 0.008, 3.74], [6.478, 8.479, 3.74], [6.478, 5.233, 3.74], [6.478, 3.253, 3.74], [1.618, 7.844, 4.645], [1.618, 5.867, 4.665], [1.622, 2.614, 4.65], [1.616, 0.638, 4.674], [4.86, 7.842, 4.658], [4.86, 5.861, 4.679], [4.856, 2.625, 4.675], [4.858, 0.643, 4.675], [1.608, 5.219, 6.514], [4.856, 10.452, 6.531], [4.879, 5.226, 6.538], [1.598, 10.462, 6.534], [1.62, 8.482, 6.517], [1.626, 3.242, 6.529], [4.873, 8.467, 6.542], [4.857, 3.241, 6.57], [3.23, 7.827, 7.401], [3.232, 5.851, 7.438], [3.23, 0.636, 7.45], [0.022, 2.591, 7.44], [0.026, 7.836, 7.446], [0.017, 5.858, 7.487], [6.461, 0.617, 7.502], [3.221, 2.61, 7.476], [3.247, 5.206, 9.277], [3.192, 10.456, 9.3], [3.238, 8.476, 9.281], [0.098, 3.259, 9.313], [0.038, 5.242, 9.367], [0.065, 8.462, 9.337], [6.45, 10.449, 9.386], [3.183, 3.225, 9.39], [4.867, 7.778, 10.042], [4.907, 2.766, 10.117], [4.852, 5.842, 10.161], [4.794, 0.72, 10.226], [1.6, 0.59, 10.252], [1.67, 5.867, 10.307], [1.723, 7.875, 10.376], [1.61, 2.522, 10.455], [2.029, 9.908, 12.142], [1.966, 4.937, 12.265], [4.25, 6.543, 12.281], [4.339, 1.096, 12.313], [6.348, 3.092, 12.341], [6.348, 8.294, 12.525], [2.153, 2.146, 13.47], [4.153, 3.982, 13.625], [2.083, 7.408, 13.682], [4.176, 9.194, 13.706], [6.446, 0.439, 13.744], [6.378, 5.672, 13.749], [6.387, 3.051, 15.104], [4.208, 6.516, 15.133], [4.229, 1.346, 15.144], [2.047, 4.775, 15.17], [2.069, 10.044, 15.151], [6.372, 8.286, 15.206], [6.379, 5.678, 16.589], [2.048, 2.186, 16.523], [4.206, 9.167, 16.583], [4.239, 3.914, 16.551], [6.366, 0.453, 16.595], [2.071, 7.414, 16.57], [4.212, 6.529, 17.998], [6.398, 3.06, 18.006], [2.052, 10.044, 18.012], [2.072, 4.781, 18.002], [4.202, 1.337, 18.012], [6.378, 8.28, 18.005], [4.236, 3.91, 19.452], [6.359, 0.459, 19.429], [2.074, 7.408, 19.433], [2.045, 2.183, 19.503], [4.209, 9.163, 19.434], [6.373, 5.681, 19.419]]}, "structure_relaxed_in_r2scan": {"lattice_angstrom": [[6.478, 0.0, 0.0], [0.0, 10.451, 0.0], [-3.208, -2.649, 35.984]], "species": ["Pd", "Pd", "Sn", "Sn", "Sn", "Pd", "Pd", "Pd", "Pd", "Pd", "Pd", "Pd", "Sn", "Pd", "Sn", "Pd", "Sn", "Pd", "Zn", "Zn", "O", "O", "O", "O", "Zn", "Zn", "O", "Zn", "Zn", "O", "O", "O", "Zn", "Zn", "Zn", "O", "O", "Zn", "Zn", "O", "O", "Zn", "O", "O", "O", "O", "Zn", "Zn", "Zn", "Zn", "Zn", "O", "Zn", "O", "Zn", "O", "Zn", "O", "Zn", "O", "Zn", "O", "Zn", "O", "Zn", "O", "Zn", "O", "Zn", "O", "Zn", "O", "Zn", "O", "Zn", "O", "Zn", "O", "Zn", "O", "Zn", "O", "Zn", "O", "Zn", "O", "Zn", "O", "Zn", "O", "Zn", "O", "Zn", "O", "Zn", "O", "Zn", "O", "Zn", "O", "Zn", "O", "Zn", "O", "Zn", "O", "Zn", "O", "Zn", "O", "Zn", "O", "Zn", "O", "Zn", "Zn", "Zn", "Zn", "O", "O", "O", "O", "Zn", "O", "O", "Zn", "Zn", "O", "O", "Zn", "Zn", "Zn", "O", "O", "Zn", "O", "Zn", "O", "Zn", "Zn", "O", "O", "O", "O", "Zn", "Zn", "Pd", "Sn", "Pd", "Sn", "Pd", "Sn", "Pd", "Pd", "Pd", "Pd", "Pd", "Pd", "Sn", "Sn", "Pd", "Pd", "Sn", "Pd", "Pd", "Pd", "Pd", "Pd", "Pd", "Pd", "Pd", "Pd", "Pd", "Sn", "Sn", "Sn", "Pd", "Pd", "Pd", "Pd", "Pd", "Pd"], "cartesian_positions_angstrom": [[3.11, 0.494, -15.207], [5.238, 7.429, -15.18], [5.281, 2.234, -15.151], [0.928, 9.182, -15.153], [3.108, 5.698, -15.13], [0.935, 4.013, -15.076], [3.196, 3.118, -13.756], [3.112, 8.332, -13.763], [0.919, 1.383, -13.704], [5.296, 10.045, -13.667], [0.887, 6.676, -13.688], [5.395, 4.825, -13.346], [3.086, 0.495, -12.546], [3.037, 5.737, -12.367], [1.09, 3.69, -12.297], [0.984, 9.223, -12.275], [5.173, 7.571, -12.299], [5.241, 2.051, -12.129], [4.818, 5.148, -10.5], [4.994, 10.499, -10.416], [4.902, 8.494, -10.316], [4.842, 3.226, -10.22], [1.561, 3.344, -10.206], [1.614, 8.444, -10.145], [1.68, 5.387, -10.128], [1.653, 10.381, -10.056], [6.418, 5.842, -9.414], [3.217, 2.619, -9.379], [3.288, 7.859, -9.367], [3.321, 0.624, -9.349], [3.338, 5.88, -9.295], [6.5, 0.636, -9.289], [6.437, 2.622, -9.299], [-0.009, 7.822, -9.289], [6.455, 5.225, -7.504], [3.222, 3.226, -7.483], [3.259, 8.477, -7.476], [3.271, 10.452, -7.458], [3.26, 5.2, -7.444], [6.472, 3.252, -7.44], [6.467, 8.462, -7.437], [6.472, 10.436, -7.416], [1.612, 5.853, -6.571], [1.637, 0.626, -6.543], [4.868, 5.852, -6.526], [4.865, 0.643, -6.517], [4.842, 2.622, -6.534], [1.639, 7.836, -6.548], [1.615, 2.611, -6.528], [4.847, 7.827, -6.515], [4.857, 0.004, -4.652], [4.857, 8.479, -4.661], [4.861, 5.225, -4.655], [4.856, 3.249, -4.668], [1.622, 0.001, -4.665], [1.621, 8.471, -4.679], [1.616, 5.238, -4.682], [1.62, 3.256, -4.668], [3.239, 7.846, -3.74], [3.239, 5.866, -3.74], [3.239, 2.62, -3.74], [3.239, 0.64, -3.74], [6.478, 7.846, -3.74], [6.478, 5.866, -3.74], [6.478, 2.62, -3.74], [6.478, 0.64, -3.74], [6.478, 0.008, -1.87], [6.478, 8.479, -1.87], [6.478, 5.233, -1.87], [6.478, 3.253, -1.87], [3.239, 0.008, -1.87], [3.239, 8.479, -1.87], [3.239, 5.233, -1.87], [3.239, 3.253, -1.87], [4.858, 7.846, -0.935], [4.858, 5.866, -0.935], [4.858, 2.62, -0.935], [4.858, 0.64, -0.935], [1.619, 7.846, -0.935], [1.619, 5.866, -0.935], [1.619, 2.62, -0.935], [1.619, 0.64, -0.935], [1.619, 0.008, 0.935], [1.619, 8.479, 0.935], [1.619, 5.233, 0.935], [1.619, 3.253, 0.935], [4.858, 0.008, 0.935], [4.858, 8.479, 0.935], [4.858, 5.233, 0.935], [4.858, 3.253, 0.935], [6.478, 7.846, 1.87], [6.478, 5.866, 1.87], [6.478, 2.62, 1.87], [6.478, 0.64, 1.87], [3.239, 7.846, 1.87], [3.239, 5.866, 1.87], [3.239, 2.62, 1.87], [3.239, 0.64, 1.87], [3.239, 0.008, 3.74], [3.239, 8.479, 3.74], [3.239, 5.233, 3.74], [3.239, 3.253, 3.74], [6.478, 0.008, 3.74], [6.478, 8.479, 3.74], [6.478, 5.233, 3.74], [6.478, 3.253, 3.74], [1.618, 7.843, 4.652], [1.618, 5.866, 4.66], [1.622, 2.612, 4.656], [1.617, 0.636, 4.669], [4.86, 7.84, 4.665], [4.86, 5.859, 4.678], [4.855, 2.624, 4.681], [4.859, 0.642, 4.67], [1.61, 5.214, 6.513], [4.856, 10.45, 6.531], [4.88, 5.225, 6.546], [1.606, 10.462, 6.536], [1.627, 8.482, 6.518], [1.632, 3.238, 6.528], [4.877, 8.466, 6.543], [4.852, 3.241, 6.568], [3.235, 7.825, 7.417], [3.23, 5.85, 7.433], [3.235, 0.639, 7.444], [0.02, 2.586, 7.441], [0.034, 7.842, 7.459], [0.022, 5.866, 7.473], [6.463, 0.613, 7.487], [3.222, 2.611, 7.504], [3.235, 5.21, 9.283], [3.205, 10.462, 9.306], [3.264, 8.475, 9.291], [0.097, 3.269, 9.289], [0.054, 5.247, 9.363], [0.083, 8.464, 9.351], [6.459, 10.459, 9.385], [3.19, 3.229, 9.414], [4.893, 7.769, 10.061], [4.926, 2.778, 10.152], [4.857, 5.833, 10.137], [4.804, 0.731, 10.215], [1.608, 0.613, 10.229], [1.668, 5.878, 10.312], [1.757, 7.881, 10.413], [1.585, 2.537, 10.473], [2.018, 9.876, 12.132], [1.953, 4.937, 12.289], [4.247, 6.578, 12.276], [4.339, 1.069, 12.314], [6.327, 3.086, 12.37], [6.339, 8.308, 12.548], [2.159, 2.146, 13.437], [4.143, 4.001, 13.652], [2.068, 7.399, 13.656], [4.165, 9.189, 13.707], [6.439, 0.448, 13.76], [6.367, 5.671, 13.764], [6.38, 3.055, 15.136], [4.192, 6.534, 15.14], [4.215, 1.364, 15.106], [2.037, 4.784, 15.166], [2.065, 10.047, 15.16], [6.365, 8.294, 15.208], [6.371, 5.692, 16.585], [2.047, 2.182, 16.507], [4.2, 9.181, 16.585], [4.225, 3.923, 16.552], [6.348, 0.469, 16.589], [2.064, 7.434, 16.561], [4.2, 6.536, 17.984], [6.404, 3.078, 17.995], [2.038, 10.062, 18.002], [2.063, 4.796, 17.988], [4.193, 1.353, 18.0], [6.372, 8.285, 17.992], [4.217, 3.909, 19.418], [6.337, 0.468, 19.408], [2.063, 7.419, 19.412], [2.04, 2.17, 19.501], [4.201, 9.166, 19.408], [6.361, 5.687, 19.396]]}}], "notes_on_the_results": {"notes": ["at electron barriers under 0.37 eV the Fermi level is inside r²SCAN's own conduction band, whose electrons may hold the barrier up", "the search could add or remove atoms at the chemical potentials given, as if from a reservoir, and the interface energy includes what that gained; had the two crystals been their only source, with pure elements left over, the same cells would give 1.68 J/m², or less if those elements reacted in turn"]}, "run_times": ["structure search with the learned potential PET-MAD (182 atoms): 697 s on 16 vCPUs (AMD EPYC).", "r²SCAN relaxation in our DFT code (182 atoms): 244 s on 16 vCPUs (AMD EPYC).", "r²SCAN single point in our DFT code (182 atoms): 1,166 s on 16 vCPUs (AMD EPYC)."]}